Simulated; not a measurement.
{"series": "MoOI*, on the clean faces of conductors", "what_changes": "the face", "about": "These values are gathered from the members' own records, and the series may have further members that aren't given here. A pair of members is compared in the methods that have both. The methods disagree on it if two put it in opposite orders, each by more than any stated margin, and it's otherwise too close to tell if one is within that margin. Signs are counted likewise. A percentage is null where the mean size is within the margin. Agreement between methods doesn't show that they're right.", "quantities": [{"quantity": "the energy of MoOI(g) → MoOI*, in eV", "methods_and_checks": ["Plane-wave PAW DFT. rev-vdW-DF2 made the structures and vibrations, from starts that learned potentials proposed, and r²SCAN+rVV10, optB88-vdW and RPBE are single points on those structures. optB88-vdW is close kin to rev-vdW-DF2, so their agreement shows little, and RPBE has no dispersion, so it binds large fragments too weakly. A star marks what is adsorbed. Each fragment is alone in its cell on a clean face, where a film that grows is crowded and rough. Energies are electronic, with no zero-point energy unless they say so. Against 9 binding energies of H, O and small molecules on Ru, Rh and Ir, derived from measurements, the mean absolute error was 0.33 eV (29% of the mean size) in rev-vdW-DF2, 0.49 (43%) in r²SCAN+rVV10, 0.33 (29%) in optB88-vdW and 0.29 (25%) in RPBE. In rev-vdW-DF2, all of them were too strong. RPBE's error is mostly that of NH₃ and two alkanes, which it binds too weakly or not at all. In rev-vdW-DF2, 7 differences between them of over 0.2 eV (0.61 on average) were 25% off, and 100% had the right sign. So rev-vdW-DF2 missed our pass mark (0.2 eV and 25%, with differences under 50% off and 85% right in sign). Trends between faces are barely tested. No measured case had a halogen, a precursor or a large ligand, or was on Mo or a compound. In all 26 whole reactions that were checked against tabulated enthalpies (of metal halides, carbonyls and RuO₄), all four methods put the way from the gaseous precursor to the film too far uphill, by a mean 1.6 to 1.9 eV a molecule (47% to 57% of the mean size). Their spread doesn't show this error, and how it's shared among the steps is unknown."], "members": [{"member": "Mo(110)", "rev-vdW-DF2": -6.57, "r²SCAN+rVV10": -6.62, "optB88-vdW": -6.44, "RPBE": -4.91}, {"member": "Mo(111)", "rev-vdW-DF2": -7.36, "r²SCAN+rVV10": -7.44, "optB88-vdW": -7.17, "RPBE": -5.9}, {"member": "Mo(321)", "rev-vdW-DF2": -7.55, "r²SCAN+rVV10": -7.68, "optB88-vdW": -7.37, "RPBE": -5.96}, {"member": "Mo₃Si(110)", "rev-vdW-DF2": -5.53, "r²SCAN+rVV10": -5.38, "optB88-vdW": -5.38, "RPBE": -4.0}, {"member": "Mo₅Si₃(110)", "rev-vdW-DF2": -5.5, "r²SCAN+rVV10": -5.41, "optB88-vdW": -5.34, "RPBE": -3.93}, {"member": "hexagonal MoSi₂(10-11)", "rev-vdW-DF2": -5.7, "r²SCAN+rVV10": -5.57, "optB88-vdW": -5.66, "RPBE": -4.09}, {"member": "tetragonal MoSi₂(110)", "rev-vdW-DF2": -5.66, "r²SCAN+rVV10": -5.55, "optB88-vdW": -5.57, "RPBE": -4.23}, {"member": "tetragonal MoSi₂(112)", "rev-vdW-DF2": -5.92, "r²SCAN+rVV10": -5.97, "optB88-vdW": -5.8, "RPBE": -4.68}], "agreement": {"margin": 0.05, "all methods but RPBE": {"on_each_member's_sign": {"agree": 8, "disagree": 0}, "on_each_pair's_order": {"agree": 26, "disagree": 0, "too_close_to_tell": 2}}, "all methods": {"on_each_member's_sign": {"agree": 8, "disagree": 0}, "on_each_pair's_order": {"agree": 26, "disagree": 1, "too_close_to_tell": 1}}, "r²SCAN+rVV10 against rev-vdW-DF2": {"on_each_member's_sign": {"agree": 8, "disagree": 0}, "on_each_pair's_order": {"agree": 26, "disagree": 0, "too_close_to_tell": 2}, "mean_difference": 0.0213, "mean_absolute_difference_as_percent_of_the_mean_size": 1.6, "mean_absolute_difference_in_changes_between_members_as_percent_of_their_mean_size": 13.7}, "optB88-vdW against rev-vdW-DF2": {"on_each_member's_sign": {"agree": 8, "disagree": 0}, "on_each_pair's_order": {"agree": 26, "disagree": 0, "too_close_to_tell": 2}, "mean_difference": 0.133, "mean_absolute_difference_as_percent_of_the_mean_size": 2.1, "mean_absolute_difference_in_changes_between_members_as_percent_of_their_mean_size": 6.2}, "RPBE against rev-vdW-DF2": {"on_each_member's_sign": {"agree": 8, "disagree": 0}, "on_each_pair's_order": {"agree": 26, "disagree": 0, "too_close_to_tell": 2}, "mean_difference": 1.51, "mean_absolute_difference_as_percent_of_the_mean_size": 24.3, "mean_absolute_difference_in_changes_between_members_as_percent_of_their_mean_size": 16.1}}}]}